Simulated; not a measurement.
{"formula": "Ba6Au2In", "space_group": "Immm", "property": "electric field gradients and quadrupole couplings", "method": {"name": "r²SCAN", "program": "dft", "known_error": "These runs use the DFT code's usual PAW data, as the ground state did."}, "notes": ["The gradients are for atoms at rest. Vzz is the tensor's principal value of largest size. A coupling is the size of eQVzz/h, for the isotope's tabulated quadrupole moment Q (Stone, IAEA, INDC(NDS)-0833, 2021). A site's number counts its element's sites in the structure's order.", "Spin–orbit coupling is left out, which can move the gradients at and beside Au and In. In our tests it moved some heavy elements' by next to nothing, and Bi's in Bi₂Se₃ by over half.", "The gradients are those of the magnetic state, whose order, uneven filling of the orbitals or slight distortion can give a site a gradient or an asymmetry that the structure's symmetry forbids. Where it makes a site's atoms differ, the largest is given. An NQR line leaves out the hyperfine field of that order, which would split it.", "The remaining notes are on the crystal's structure and ground state.", "r²SCAN can give a metal moments that are too large, or that the real one lacks, and can choose the wrong order."], "caution": "Some of these results are doubtful; see the notes after them.", "structure": {"cell": {"a": 10.892, "b": 11.716, "c": 12.04}, "sites": [["Ba", "8l", 0, 0.3168, 0.2416], ["Ba", "8m", 0.1858, 0, 0.1597], ["Ba", "8n", 0.283, 0.3278, 0], ["Au", "4g", 0, 0.1767, 0], ["Au", "4i", 0, 0, 0.3773], ["In", "2b", 0, 0.5, 0.5], ["In", "2d", 0.5, 0, 0.5]], "relaxed_in": "r²SCAN", "starting_structure": "a calculated one from the Alexandria database"}, "values": {"sites": {"Ba1": {"Vzz_1e21_V_per_m2": 6.48, "asymmetry": 0.94, "isotope": "137Ba", "quadrupole_coupling_size_MHz": 37.0, "highest_NQR_line_MHz": 21.1}, "Ba2": {"Vzz_1e21_V_per_m2": -3.34, "asymmetry": 0.58, "isotope": "137Ba", "quadrupole_coupling_size_MHz": 19.0, "highest_NQR_line_MHz": 10.0}, "Ba3": {"Vzz_1e21_V_per_m2": -6.41, "asymmetry": 0.82, "isotope": "137Ba", "quadrupole_coupling_size_MHz": 36.6, "highest_NQR_line_MHz": 20.2}, "Au1": {"Vzz_1e21_V_per_m2": 12.2, "asymmetry": 0.97, "Vzz_axis": "along c", "isotope": "197Au", "quadrupole_coupling_size_MHz": 162, "highest_NQR_line_MHz": 92.6}, "Au2": {"Vzz_1e21_V_per_m2": 10.7, "asymmetry": 0.71, "Vzz_axis": "along a", "isotope": "197Au", "quadrupole_coupling_size_MHz": 142, "highest_NQR_line_MHz": 76.8}, "In1": {"Vzz_1e21_V_per_m2": 4.2, "asymmetry": 0.26, "isotope": "115In", "quadrupole_coupling_size_MHz": 78.4, "highest_NQR_line_MHz": 13.0}, "In2": {"Vzz_1e21_V_per_m2": 8.06, "asymmetry": 0.19, "isotope": "115In", "quadrupole_coupling_size_MHz": 150, "highest_NQR_line_MHz": 25.0}}}, "ground_state": {"method": "r²SCAN", "program": "dft", "energy_above_hull_meV_per_atom": 15, "magnetic_order": "ferromagnetic"}, "notes_on_the_results": {"notes": ["The gradient at Au1 and Au2 is less sure than the known error says. Those of linear gold(I) were 11 to 38% too small, and those of square-planar gold(III) up to 1.9 mm/s off, most of all where the measured one is near zero.", "At Ba1, Ba2, Ba3, In1 and In2, a coarser mesh of k-points may change the gradient by up to a quarter, or by 0.04 × 10²¹ V/m² where it is small.", "Where the asymmetry is near 1, Vzz's sign and axis say little."]}, "run_times": {"this_property": ["r²SCAN single point with electric field gradients (18 atoms, 256 k-points, spin-polarised): 7.2 min on 16 vCPUs (Intel Xeon).", "r²SCAN single point with electric field gradients on a coarser k-mesh as a check (18 atoms, 5×5×5 k-mesh, spin-polarised): 2.3 min on 16 vCPUs (Intel Xeon).", "Together these used 2.5 vCPU-hours."]}}